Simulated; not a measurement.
{"formula": "Ba8RhCu2", "space_group": "C2/m", "property": "orbital make-up of the electronic states", "method": {"name": "r²SCAN+rVV10, with Löwdin's projections of the states", "program": "our DFT code", "known_error": "In our tests on 61 crystals, our DFT code and VASP agreed within 0.05 eV on a centre and 1 point on a share nine times in ten, but another choice of orbitals often changes a share by 10 to 60% of itself, and typically moves a centre by 0.1 eV, or by 0.3 for an early metal's d and 0.7 for a metal's p."}, "notes": ["Our DFT code projects the states on free atoms' orbitals, made orthogonal by Löwdin's method, and our own script averages over energy, so counts and shares are approximate.", "A shell's centre is the mean energy of the middle 80% of its filled states, over all its element's atoms, and its marks are the means around their 10% and 90% points. Its count includes its share of the bonds, so a formally empty shell has one too.", "Energies are from the Fermi level, and states are counted down to −12 eV, or −17 for Ba 5p. A shell may have gaps between its marks, so its centre is a mean and needn't be a level. Weight in a distant band can pull a mark far out, and the centre too.", "Densities of states are of both spins, and are converged to about 5%, except beside narrow peaks and in dips. Those at the Fermi level are averaged over about 0.1 eV, so beside a steep edge they take in its tail.", "The rest of the states lies in shells that aren't named, such as most elements' outer s, or in no orbital, as between the atoms. Most metals' empty p shells aren't projected on, so their neighbours' counts and shares take in part of that weight.", "The empty d shell of Ba is projected on for the shares, and not for the counts.", "The d shell of Ba is wide enough to take in part of the neighbours' states, so its weight at the Fermi level can be too high.", "These states are calculated without spin–orbit coupling, which would split Ba 5p.", "The remaining notes are on the crystal's structure and ground state.", "r²SCAN+rVV10 can give a metal moments that are too large, or that the real one lacks, and can choose the wrong order."], "caution": "The crystal's structure or ground state is in some doubt; see the notes after the results.", "values": {"filled_shells": {"Ba 5p": {"electrons_per_atom": 6.0, "centre_eV": -14.38, "lower_mark_eV": -14.8, "upper_mark_eV": -14.1}, "Rh 4d": {"electrons_per_atom": 9.1, "centre_eV": -2.07, "lower_mark_eV": -2.2, "upper_mark_eV": -1.8}, "Cu 3d": {"electrons_per_atom": 9.9, "centre_eV": -2.88, "lower_mark_eV": -3.3, "upper_mark_eV": -2.5}}, "states_at_the_fermi_level_per_eV_per_atom": 0.6, "mean_states_per_eV_per_atom_in_ranges_from_the_fermi_level": {"−1.5 to 0 eV": 0.67, "−0.3 to 0 eV": 0.7, "0 to 0.3 eV": 0.9, "0 to 1.5 eV": 1.34}, "shares_at_the_fermi_level_percent": {"Ba 5d": 74, "Rh 4d": 2, "Cu 3d": 1, "the rest": 23}, "states_at_the_fermi_level_per_eV_per_atom_of_its_element": {"Ba 5d": 0.62, "Rh 4d": 0.1, "Cu 3d": 0.033}}, "structure": {"cell": {"a": 14.843, "b": 8.509, "c": 8.399, "beta": 91.19}, "sites": [["Ba", "4i", 0.1956, 0, 0.8898], ["Ba", "4i", 0.2846, 0, 0.4072], ["Ba", "8j", 0.0358, 0.2451, 0.2467], ["Rh", "2a", 0, 0, 0], ["Cu", "4i", 0.0792, 0, 0.5399]], "relaxed_in": "r²SCAN+rVV10", "starting_structure": "a calculated one from the Alexandria database"}, "ground_state": {"method": "r²SCAN+rVV10", "program": "our DFT code", "energy_above_hull_meV_per_atom": 60, "magnetic_order": "ferromagnetic", "kind_of_order_is_decided_in_this_method": false}, "notes_on_the_results": {"notes": ["Within 1.5 eV of the Fermi level the density of states, per eV and atom and averaged over about 0.1 eV, is highest (1.75) at +1.35 eV. Within 1.5 eV of the Fermi level it is lowest (0.15) at the lower end of that range.", "The remaining notes are on the crystal's structure and ground state.", "The magnetic order is undecided, since no order with opposed spins was tried."]}, "run_times": {"this_property": ["Our DFT code, r²SCAN+rVV10 single point with density of states, 2 runs (11 atoms, 5×5×5 k-mesh, 648-point k-mesh for the density of states, spin-polarised): 4.4 to 4.8 min each on 16 vCPUs (AMD EPYC).", "Our DFT code, r²SCAN+rVV10 single point with density of states, 2 runs (11 atoms, 448 k-points, 648-point k-mesh for the density of states, spin-polarised): 47 to 49 min each on 32 vCPUs (AMD EPYC).", "Together these used 54 vCPU-hours.", "Of these, the runs added for the analysis of the shells (methods run: r²SCAN+rVV10) used 26 vCPU-hours.", "Of these, the runs added for the analysis of the Fermi level (methods run: r²SCAN+rVV10) used 27 vCPU-hours.", "A calculation may also rest on runs that weren't added for it."]}}